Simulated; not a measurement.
{"formula": "BaCuCrTe3", "space_group": "Cmcm", "property": "orbital make-up of the electronic states", "method": {"name": "r²SCAN+rVV10, with Löwdin's projections of the states", "program": "our DFT code", "known_error": "In our tests on 61 crystals, our DFT code and VASP agreed within 0.05 eV on a centre and 1 point on a share nine times in ten, but another choice of orbitals often changes a share by 10 to 60% of itself, and typically moves a centre by 0.1 eV, or by 0.3 for an early metal's d and 0.7 for a metal's p."}, "notes": ["Our DFT code projects the states on free atoms' orbitals, made orthogonal by Löwdin's method, and our own script averages over energy, so counts and shares are approximate.", "A shell's centre is the mean energy of the middle 80% of its filled states, over all its element's atoms, and its marks are the means around their 10% and 90% points. Its count includes its share of the bonds, so a formally empty shell has one too.", "Energies are from the Fermi level, and states are counted down to −12 eV, or −17 for Ba 5p, Cr 3d, Te 5s and Te 5p. A shell may have gaps between its marks, so its centre is a mean and needn't be a level. Weight in a distant band can pull a mark far out, and the centre too.", "Densities of states are of both spins, and are converged to about 5%, except beside narrow peaks and in dips. Those at the Fermi level are averaged over about 0.1 eV, so beside a steep edge they take in its tail.", "The rest of the states lies in shells that aren't named, such as most elements' outer s, or in no orbital, as between the atoms. Most metals' empty p shells aren't projected on, so their neighbours' counts and shares take in part of that weight.", "The empty d shell of Ba is projected on for the shares, and not for the counts.", "The d shell of Ba is wide enough to take in part of the neighbours' states, so its weight at the Fermi level can be too high.", "These states are calculated without spin–orbit coupling, which would split Ba 5p and Te 5p.", "The remaining notes are on the crystal's structure and ground state.", "r²SCAN+rVV10 can give a metal moments that are too large, or that the real one lacks, and can choose the wrong order."], "caution": "The crystal's structure or ground state is in some doubt; see the notes after the results.", "values": {"filled_shells": {"Ba 5p": {"electrons_per_atom": 6.0, "centre_eV": -13.72, "lower_mark_eV": -13.9, "upper_mark_eV": -12.9}, "Cu 3d": {"electrons_per_atom": 9.8, "centre_eV": -2.48, "lower_mark_eV": -3.6, "upper_mark_eV": -1.2}, "Cr 3d": {"electrons_per_atom": 4.8, "centre_eV": -2.27, "lower_mark_eV": -3.9, "upper_mark_eV": -1.2}, "Te 5s": {"electrons_per_atom": 1.8, "centre_eV": -11.2, "lower_mark_eV": -12.1, "upper_mark_eV": -9.0}, "Te 5p": {"electrons_per_atom": 4.9, "centre_eV": -2.82, "lower_mark_eV": -4.7, "upper_mark_eV": -0.8}}, "states_at_the_fermi_level_per_eV_per_atom": 0.18, "mean_states_per_eV_per_atom_in_ranges_from_the_fermi_level": {"−1.5 to 0 eV": 0.67, "−0.3 to 0 eV": 0.28, "0 to 0.3 eV": 0.12, "0 to 1.5 eV": 0.23}, "shares_at_the_fermi_level_percent": {"Te 5p": 59, "Cr 3d": 17, "Cu 3d": 14, "Ba 5d": 4, "Te 5s": 2, "the rest": 4}, "states_at_the_fermi_level_per_eV_per_atom_of_its_element": {"Ba 5d": 0.043, "Cu 3d": 0.15, "Cr 3d": 0.18, "Te 5s": 0.007, "Te 5p": 0.21}}, "structure": {"cell": {"a": 4.264, "b": 14.19, "c": 10.842}, "sites": [["Ba", "4c", 0, 0.2416, 0.25], ["Cu", "4c", 0, 0.5381, 0.25], ["Cr", "4a", 0, 0, 0], ["Te", "4c", 0, 0.9362, 0.25], ["Te", "8f", 0, 0.3728, 0.5412]], "relaxed_in": "r²SCAN+rVV10", "starting_structure": "a calculated one from the Open Quantum Materials Database"}, "ground_state": {"method": "r²SCAN+rVV10", "program": "our DFT code", "energy_above_hull_meV_per_atom": 58, "magnetic_order": "ferromagnetic", "kind_of_order_is_decided_in_this_method": false}, "notes_on_the_results": {"notes": ["Within 1.5 eV of the Fermi level the density of states, per eV and atom and averaged over about 0.1 eV, is highest (1.18) at the lower end of that range. Within 1.5 eV of the Fermi level it is lowest (0.056) at the upper end of that range.", "The remaining notes are on the crystal's structure and ground state.", "The magnetic order is undecided, since the lowest states are too close to rank with confidence."]}, "run_times": {"this_property": ["Our DFT code, r²SCAN+rVV10 single point with density of states, 2 runs (12 atoms, 324 k-points, 1,536-point k-mesh for the density of states, spin-polarised): 2.9 to 3.6 min each on 16 vCPUs.", "Of these, the runs added for the analysis of the shells (methods run: r²SCAN+rVV10) used 46 vCPU-minutes.", "Of these, the runs added for the analysis of the Fermi level (methods run: r²SCAN+rVV10) used 58 vCPU-minutes.", "A calculation may also rest on runs that weren't added for it."]}}